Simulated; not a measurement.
{"formula": "BaAu2SnS4", "space_group": "C222_1", "property": "surface energy and band edges", "of": {"face": "(0 0 1)", "termination": "half a plane of Ba, with S at 0.77 Å beneath it as cut"}, "method": {"name": "r²SCAN+rVV10 on a slab, with HSE06 for the band edges that are marked so", "program": "dft", "known_error": "In our tests on ten faces, ionisation energies were on average 0.4 eV off in HSE06 and 0.8 in r²SCAN, and up to 1.1 and 1.7 too low (MgO), and seven faces' affinities 0.3 and 0.4 eV off on average, and up to 0.9 and 1.2; the surface energy is untested."}, "notes": ["The cut leaves half of one plane on each side, and a face that ends in a whole plane can have very different values.", "The slab is bare and stoichiometric. A learned potential (PET-OMat) chose its cut and starting positions, from which r²SCAN+rVV10 relaxed it, with its middle held. A reconstruction may have been missed.", "The values leave out spin–orbit coupling."], "caution": "The crystal's structure or ground state is in some doubt; see the notes after the results.", "structure": {"cell": {"a": 6.709, "b": 10.991, "c": 10.955}, "sites": [["Ba", "4b", 0, 0.2201, 0.25], ["Au", "8c", 0.003, 0.0932, 0.5971], ["Sn", "4a", 0.499, 0, 0], ["S", "8c", 0.2152, 0.3222, 0.0055], ["S", "8c", 0.2137, 0.4885, 0.3202]], "relaxed_in": "r²SCAN+rVV10", "starting_structure": "a calculated one from the Open Quantum Materials Database", "slab": {"atoms": 64, "thickness_A": 21.9, "surface_cell": {"a": 6.71, "b": 10.99, "gamma": 90.0}}}, "values": {"surface_energy_J_per_m2": 0.52, "ionisation_energy_eV": 3.94, "electron_affinity_eV": 2.97, "ionisation_energy_hse06_eV": 4.15, "electron_affinity_hse06_eV": 2.67, "gap_at_face_eV": 0.97, "tensile_surface_stress_averaged_over_directions_N_per_m": 0.2, "outer_atoms_move_out_from_slab_middle_A": {"Ba": -0.59}}, "ground_state": {"method": "r²SCAN+rVV10", "program": "dft", "energy_above_hull_meV_per_atom": 0, "magnetic_order": "none"}, "notes_on_the_results": {"notes": ["The cut breaks 10.8 Ba–S (3.24 to 3.42 Å) bonds per nm², besides 5.4 Au–S (3.22 Å) contacts, for the two new faces together.", "The remaining notes are on the crystal's structure and ground state.", "At its size, the gap in r²SCAN+rVV10 is typically 20 to 40% too narrow, by our tests, and can be under half the real one."]}, "run_times": {"this_property": ["The learned potential PET-OMat, first guess at the structure, which DFT may not use (16 atoms): 9 s on 4 vCPUs (Intel Xeon).", "The learned potential PET-OMat, screening and relaxations of candidate slabs, 3 runs (at most 128 atoms): from 84 s (1 face) to 7.1 min (12 faces) on 16 vCPUs, summing to 10 min.", "r²SCAN+rVV10 relaxation in a fixed cell, 8 runs (cell with vacuum): from 42 s (32 atoms, 12 k-points, 5 steps) to 2.4 min (80 atoms, 8 k-points, 4 steps) on 16 vCPUs (AMD EPYC), summing to 9.9 min.", "r²SCAN+rVV10 single point, 12 runs: from 19 s (16 atoms, 105 k-points) to 1.8 min (80 atoms, 10 k-points, cell with vacuum) on 16 vCPUs (AMD EPYC), summing to 8.8 min.", "r²SCAN+rVV10 single point, 3 runs: from 54 s (32 atoms, 6 k-points, cell with vacuum) to 72 s (16 atoms, 90 k-points) on 4 vCPUs (AMD EPYC), summing to 3.0 min.", "r²SCAN+rVV10 single point with band energies, 4 runs (bands at 14 k-points, cell with vacuum): from 55 s (48 atoms, 15 k-points) to 4.9 min (80 atoms, 10 k-points) on 16 vCPUs (AMD EPYC), summing to 9.4 min.", "r²SCAN+rVV10 single point with band energies (16 atoms, 63 k-points, bands at 1 k-point): 43 s on 4 vCPUs (Intel Xeon).", "HSE06 single point with band energies (16 atoms, 63 k-points, bands at 2 k-points): 44 s on 32 vCPUs (AMD EPYC).", "HSE06 single point (48 atoms, 6 k-points, cell with vacuum): 48 min on 32 vCPUs (AMD EPYC).", "HSE06 single point, 3 runs (32 atoms, 6 k-points, cell with vacuum): 16 to 19 min each on 16 vCPUs (AMD EPYC), summing to 52 min.", "Together these used 50 vCPU-hours.", "These runs were for 4 cuts of its faces together."]}}